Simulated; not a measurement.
{"formula": "C13H11ClCuN3", "space_group": "Cmc2_1", "property": "point defect", "of": {"defect": "F on Cl's site"}, "method": {"name": "r²SCAN+rVV10 supercell at one k-point, searched from several starting structures in PBEsol, corrected for its size, and set against HSE06's band edges", "program": "VASP 6.6.1, with our DFT code for the band edges and the permittivity, and pydefect 0.10.1 for the correction"}, "notes": ["Charges from +2 to −2 were calculated, in a supercell of 116 atoms whose images lie 11.5 Å apart. There, at one mean-value k-point, away from Γ, VASP relaxed 15 defect structures with PBEsol, and then, with r²SCAN+rVV10, the best at each charge that the defect held. A relaxation stops, often at its first step in the second functional, once it is predicted to gain under 4 meV more in the first or 8 meV in the second, and that gain is counted. One that runs out of steps may have up to 50 meV left. The size correction (after Kumagai and Oba) uses a static permittivity of 3.7 to 7.7 by axis.", "An electron that might trap itself beside it wasn't sought. Only the nearest neighbours are listed, so longer bonds may be left out. HSE06 often makes so wide a gap too narrow, by a few tenths of an eV or, in the widest, by over 2 eV, so levels may lie further from one edge or both than is given, and one just inside the true gap may be missed. The edges' error also passes into the formation energies of charged states, and of those with a shallow or localised carrier.", "The remaining notes are on the crystal's structure and ground state.", "r²SCAN binds monovalent Cu in halides too weakly against divalent Cu and the metal, by 0.3 to 0.5 eV for each Cu atom in our tests against measurement. So it makes the real CuCl, CuBr and CuI unstable, and halides with less Cu too stable.", "r²SCAN+rVV10 puts Cu's and Ag's filled d levels too high, so such a compound's gap is typically 0.6 to 1.1 eV too narrow, and can close."], "caution": "Some of these results are doubtful; see the notes after them.", "structure": {"cell": {"a": 13.833, "b": 11.519, "c": 7.121}, "sites": [["Cu", "4a", 0, 0.1105, 0.0022], ["C", "4a", 0, 0.4906, 0.2332], ["C", "8b", 0.0852, 0.3202, 0.1176], ["C", "8b", 0.0874, 0.4351, 0.196], ["C", "8b", 0.1724, 0.263, 0.0785], ["C", "8b", 0.1789, 0.4867, 0.2321], ["C", "8b", 0.2371, 0.0699, 0.6915], ["C", "8b", 0.2392, 0.1837, 0.6115], ["N", "4a", 0, 0.2661, 0.0797], ["N", "8b", 0.1537, 0.2384, 0.5751], ["H", "4a", 0, 0.4219, 0.7903], ["H", "8b", 0.0964, 0.1861, 0.5489], ["H", "8b", 0.157, 0.3093, 0.4917], ["H", "8b", 0.1699, 0.1766, 0.0172], ["H", "8b", 0.1676, 0.0297, 0.7197], ["H", "8b", 0.1805, 0.4268, 0.7925], ["Cl", "4a", 0, 0.054, 0.3749]], "relaxed_in": "r²SCAN+rVV10", "starting_structure": "a measured one from the Crystallography Open Database"}, "values": {"host_band_gap_eV": 2.47, "stable_charges": [0], "transition_levels": [], "formation_energy_with_fermi_level_at_valence_band_top_eV": {"0": 0.41}, "formation_energy_with_fermi_level_in_mid_gap_eV": 0.41, "growth_for_these_energies": {"chemical_potentials_from_elements_at_0_K_eV": {"F": -4.01, "Cl": -2.46}, "in_equilibrium_with": ["the phases into which the crystal would decompose, in its place", "elemental C", "solid CH₄ from the Materials Project", "solid NH₃ from the Materials Project", "solid NH₄Cl from the Materials Project", "solid NH₄F·NH₃ from the Materials Project"]}}, "ground_state": {"method": "r²SCAN+rVV10", "program": "our DFT code", "energy_above_hull_meV_per_atom": 166, "magnetic_order": "none"}, "notes_on_the_results": {"notes": ["Aligned by the mean electrostatic potential, HSE06's valence-band top lies 0.72 eV below r²SCAN+rVV10's, and its conduction-band bottom 0.25 eV above r²SCAN+rVV10's, whose gap is 1.51 eV with the supercell's settings. Unless it is said below, a deep level stays put while those edges move, so its depth changes by that edge's shift.", "The defect is neutral at every Fermi level, with no level in the gap.", "At a charge of 0, it has 1 Cu at 1.83 Å and 2 H at 1.87 Å, where Cl had 1 Cu at 2.10 Å and 2 H at 2.37 Å, and lies 0.6 Å off the site.", "By these energies the crystal can't form from Cl₂, H₂ and N₂ at 1000 K and 1 bar (−1.20 eV for Cl, −0.71 eV for H and −1.03 eV for N), so, of the growths that its competing phases allow, the one that needs the least of those gases is taken, whether or not it is the best. These energies put the crystal 166 meV per atom above its competing phases of other formulas, so it is taken as level with them, which narrows the chemical potentials' range or fixes them.", "No growth is in equilibrium with so unstable a crystal. Its own atoms' chemical potentials are on average 0.17 eV higher than those that are used, and one element's may be many times that, which would shift the formation energies, but not the levels.", "The remaining notes are on the crystal's structure and ground state.", "Its volume ends 5% smaller than in the measured structure from which it began. The calculation leaves out thermal and zero-point expansion."], "on_the_method": {"known_error": "This sort of defect wasn't checked systematically, but donors' levels deeper than 0.1 eV were 0.4 eV from measured ones on average, and anion vacancies' 0.6 eV; formation energies were 0.5 eV off for Schottky and Frenkel pairs, nearly all in halides, and a like calculation of neutral oxygen vacancies was 0.8 eV off."}}, "run_times": {"this_property": ["Our DFT code, r²SCAN single point (58 atoms, 16 k-points): 22 s on 4 vCPUs (AMD EPYC).", "Our DFT code, r²SCAN single point (58 atoms, 64 k-points): 21 s on 16 vCPUs (AMD EPYC).", "Our DFT code, r²SCAN single point with band energies, 2 runs (58 atoms, 16 k-points): 21 s (bands at 23 k-points) and 37 s (bands at 47 k-points) on 16 vCPUs (AMD EPYC).", "Our DFT code, HSE06 single point with band energies (58 atoms, 36 k-points, bands at 3 k-points): 4.4 min on 32 vCPUs (Intel Xeon).", "Our DFT code, r²SCAN single point with band energies (58 atoms, 36 k-points, bands at 4 k-points): 17 s on 16 vCPUs (Intel Xeon).", "Our DFT code, r²SCAN DFPT Γ-point phonons, permittivity and Born charges with their ground state (58 atoms, 32 k-points, further k-points of its own for the field's response): 3.2 min on 16 vCPUs (Intel Xeon).", "pydefect, finite-size charge corrections, 12 runs: 2 to 3 s each on 4 vCPUs, summing to 29 s.", "Its runs, timed or not, include those on the perfect crystal, and any on an element, but not those behind its hull of competing phases."]}}